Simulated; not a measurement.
{"formula": "YSc2N3", "space_group": "P-3m1", "property": "self-trapping of a carrier as a small polaron", "of": {"carrier": "hole"}, "method": {"name": "r²SCAN supercell at one k-point, searched from several distortions in PBEsol, with the carrier's self-interaction avoided by taking its energy from an orbital of the distorted, neutral cell and its forces from a run with a twentieth of it", "program": "VASP 6.6.1, with our DFT code for the permittivities", "known_error": "In 34 cases in oxides and halides, of which only three were free holes, it agreed with measurement on whether a carrier traps itself."}, "notes": ["A starting distortion around a single atom was calculated for N, and for no other element."], "caution": "The crystal's structure or ground state is in some doubt; see the notes after the results.", "values": {"trapping_energy_eV": 0.0}, "structure": {"cell": {"a": 3.278, "c": 8.029}, "sites": [["Y", "1a", 0, 0, 0], ["Sc", "2d", "1/3", "2/3", 0.3404], ["N", "1b", 0, 0, 0.5], ["N", "2d", "1/3", "2/3", 0.8198]], "relaxed_in": "r²SCAN", "starting_structure": "a calculated one from the Open Quantum Materials Database"}, "ground_state": {"method": "r²SCAN", "program": "our DFT code", "energy_above_hull_meV_per_atom": 54, "magnetic_order": "none"}, "notes_on_the_results": {"notes": ["The supercell has 54 atoms, and its images lie 9.8 Å apart. In that cell, at one mean-value k-point, away from Γ, VASP relaxed two starting distortions with PBEsol, in which none bound the hole, and then the likeliest of them with r²SCAN. In r²SCAN, at that k-point, the undistorted cell's highest filled orbital is 78% on N, 12% on Y and 11% on Sc, counting only what lies within spheres about the atoms.", "No self-trapped hole was found. From the likeliest starting structure it spread too far to count as localised in both functionals, even when the forces that it exerts on the atoms were artificially increased. So the trapping energy is given as 0. A large polaron, wider than the cell, isn't ruled out.", "The remaining notes are on the crystal's structure and ground state.", "In r²SCAN, a gap as narrow as this crystal's is often half the real one, or less."]}, "run_times": {"this_property": ["Our DFT code, r²SCAN single point (6 atoms, 144 k-points): 7 s on 4 vCPUs (Intel Xeon Platinum 8488C).", "Our DFT code, r²SCAN DFPT Γ-point phonons, permittivity and Born charges with their ground state (6 atoms, 400 k-points, 1,176-point k-mesh for the density and further k-points of its own for the field's response): 26 s on 16 vCPUs (AMD EPYC).", "pydefect, finite-size charge corrections, 2 runs: 2 s each on 4 vCPUs (Intel Xeon)."]}}